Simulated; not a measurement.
{"material": "amorphous SiO₂/largely crystalline HfO₂ with an oxide layer of 75% Cs and 25% Pb", "family": "dipole layers between amorphous silica and largely crystalline hafnia", "design": {"dopant": "Cs", "codopant": "Pb", "share": 25}, "added_cations_1e14_per_cm2": {"Cs": 5.44, "Pb": 1.81}, "method": "Learned potentials made this structure. NEP89 quenched the two films, and PET-MAD relaxed them, and then, with every mass set to 25 u, melted the middle of the stack at 5000 K, held it at 3200 K for 4.5 ps, cooled it to 1400 K in 9 ps and then to 100 K, and relaxed it. r²SCAN at 500 eV (PAW, Γ point, dipole correction) then relaxed it for up to 12 steps, towards 0.12 eV/Å. Atoms tagged 0 stayed where the potentials put them, and those tagged 2 moved as one body. The undoped stacks' and crystalline oxides' values were calculated beforehand in the DFT code, with the same PAW files. A threshold shift is the vacuum step of a blank, which is the same stack with a layer of HfO₂, less this stack's.", "check_against_measurements": "This method missed its check: for six elements, differences between mean shifts were 0.32 V off, where 0.25 was allowed and predicting no change gives 0.44. That supports a large change's direction, and not its size. The other quantities are unchecked. No measured shift was compared for Cs. No measured shift was compared for Pb.", "limits": "There is no silicon channel, gate metal or fixed charge, and the layer was put at the interface by hand. The potentials have no explicit long-range electrostatics. PET-MAD's energies favour large dipoles more than r²SCAN's do, so it probably exaggerates differences between layers. The slab's free faces can set its gap. The melt's height is fixed by an assumed volume for each oxide, which the added thickness mostly repeats.", "note": "This is one small glass. Its step scatters from glass to glass by 0.6 to 1.2 V, depending on the layer, so only the mean of many is a prediction. A state's shares are as the DFT code divides it among the atoms, and another division would give other shares.", "zero_of_the_shifts": "The blank only adds HfO₂ to HfO₂, which should shift nothing, yet its vacuum step lies 0.26 ± 0.05 V from that of the stack with no layer, for an unknown cause. So the zero of these shifts is unsure by about that much, and those from the blank were mostly more negative than the measured ones.", "threshold_shift_of_all_cells_V": {"mean": -2.036, "standard_error": 0.105, "cells": 127, "mean_from_the_stack_with_no_layer": -1.767}, "r2SCAN": {"vacuum_step_hafnia_less_silica_eV": -1.266, "slab_gap_eV": 3.625, "highest_filled_state_shares": {"Si": 0.04, "O": 0.94, "Hf": 0.0, "Pb": 0.0, "Cs": 0.02}, "lowest_empty_state_shares": {"Si": 0.0, "O": 0.39, "Hf": 0.6, "Pb": 0.0, "Cs": 0.0}, "threshold_shift_V": 0.304, "largest_force_left_eV_per_angstrom": 0.079, "dopants": {"Cs": {"effective_coordination_number": 5.42, "oxygen_bond_angstrom": 3.041, "share_of_its_oxygens_on_Si": 0.88, "share_of_its_oxygens_on_Hf": 0.19}, "Pb": {"effective_coordination_number": 3.01, "oxygen_bond_angstrom": 2.291, "share_of_its_oxygens_on_Si": 0.83, "share_of_its_oxygens_on_Hf": 0.33}}, "Si_O_Si_bridges": 42, "oxygens_on_one_Si": 12, "O_O_bonds": 0}, "structure_from_the_learned_potentials": {"cell_angstrom": [10.5, 10.5, 30.0], "elements": "Si O Si O O Si Si O Si O O O O Si O Si O O O O Si O Si O O Si Si Si O O O O Si O O Si O O O Si O O O Si O Si O O O O O O O Si Si O O O O O O O Si Si Si O Si O O Si O O Hf Hf Hf Hf Hf O O O Hf Hf O Hf Hf O O O O O O Hf O O O O O O Hf Hf O Hf O O O O O O Hf O O O Hf O Hf O Hf Hf O O O O O Hf O Hf O O O O O Hf Hf O Hf Hf O O O O O O O O Pb Cs Cs O Cs Cs Cs O O O Pb O Cs", "tags": "1111001010010000000001011110000101010010101000101011001100011111111100112221222221112211211212121111121211121212221211212212121212211221211121221111111111111", "positions_angstrom": [[7.489, 4.913, 8.893], [7.871, 3.032, 11.949], [2.034, 5.066, 14.773], [3.321, 5.695, 15.526], [0.617, 8.298, 5.645], [5.634, 7.336, 8.326], [6.654, 4.076, 11.543], [6.863, 6.361, 8.776], [8.966, 2.125, 11.215], [8.092, 10.269, 7.722], [0.619, 5.64, 5.781], [5.029, 7.858, 9.719], [3.835, 1.949, 5.155], [0.667, 4.243, 6.611], [4.625, 6.351, 7.5], [8.202, 0.136, 6.127], [4.425, 3.103, 7.397], [7.179, 9.641, 5.315], [0.771, 4.534, 8.21], [8.822, 2.155, 8.356], [4.677, 1.736, 8.235], [6.644, 4.024, 9.911], [8.435, 2.931, 6.989], [2.664, 8.754, 9.205], [6.799, 5.463, 12.218], [2.18, 5.543, 11.55], [3.878, 2.925, 11.193], [1.352, 7.004, 6.241], [7.817, 1.752, 6.004], [5.42, 7.312, 5.154], [9.778, 3.491, 6.289], [0.112, 8.456, 9.949], [3.579, 0.453, 5.798], [5.661, 4.006, 17.641], [2.006, 3.444, 6.178], [3.6, 8.262, 10.465], [9.753, 10.49, 5.647], [1.272, 7.04, 7.875], [3.787, 9.336, 11.594], [5.799, 8.831, 5.72], [3.03, 2.123, 12.319], [2.869, 7.014, 5.693], [5.32, 3.168, 11.885], [7.788, 0.97, 8.77], [6.238, 1.427, 8.559], [0.658, 9.84, 6.143], [9.015, 5.17, 9.376], [2.009, 0.063, 5.588], [0.756, 5.332, 10.772], [0.725, 9.852, 7.752], [8.196, 0.908, 10.344], [9.682, 1.249, 12.354], [3.978, 0.544, 7.376], [3.627, 3.347, 6.001], [10.058, 1.282, 13.957], [3.116, 4.331, 10.989], [5.976, 8.555, 7.313], [4.214, 4.76, 5.402], [7.401, 4.099, 7.512], [9.458, 2.561, 14.758], [9.442, 0.01, 14.754], [4.018, 2.075, 9.758], [2.627, 1.975, 13.961], [10.456, 4.485, 9.658], [5.602, 2.364, 17.688], [1.886, 5.594, 13.175], [1.108, 8.465, 8.752], [3.711, 1.112, 14.694], [4.566, 9.791, 5.237], [4.319, 6.324, 5.897], [1.185, 1.178, 13.902], [2.882, 6.914, 11.114], [6.907, 4.36, 23.315], [9.494, 2.607, 24.413], [4.244, 9.609, 24.406], [10.092, 5.83, 17.451], [9.496, 9.607, 24.411], [8.347, 0.86, 24.838], [5.498, 6.108, 22.83], [2.776, 6.109, 23.026], [1.66, 4.36, 23.317], [5.29, 6.135, 20.579], [0.734, 5.482, 15.753], [0.232, 2.507, 20.627], [9.493, 6.106, 24.412], [5.538, 4.363, 24.79], [9.441, 7.812, 20.727], [1.048, 4.336, 21.151], [0.287, 7.862, 24.779], [1.472, 9.623, 19.162], [4.132, 7.851, 21.012], [1.66, 7.86, 23.309], [1.362, 2.241, 19.033], [8.346, 4.36, 24.841], [6.663, 7.908, 21.112], [0.287, 4.355, 24.787], [8.641, 4.471, 17.24], [1.495, 0.823, 21.156], [2.748, 7.923, 19.516], [2.725, 0.807, 19.355], [9.174, 9.78, 19.151], [6.909, 7.855, 23.311], [2.251, 3.451, 14.59], [2.773, 2.612, 23.029], [4.168, 0.998, 20.772], [9.386, 5.352, 19.493], [6.806, 6.199, 19.172], [0.249, 2.602, 22.831], [5.24, 2.756, 20.823], [8.028, 6.106, 23.019], [4.056, 6.531, 18.865], [5.494, 2.618, 22.83], [6.91, 0.86, 23.311], [2.773, 9.61, 23.018], [0.078, 9.61, 20.662], [5.536, 0.861, 24.778], [8.018, 0.848, 19.743], [5.311, 9.587, 20.683], [8.347, 7.853, 24.838], [6.733, 4.297, 21.066], [8.023, 2.612, 23.024], [3.097, 7.864, 24.836], [9.48, 0.813, 21.107], [4.244, 2.611, 24.416], [1.461, 7.853, 21.156], [1.658, 0.86, 23.312], [4.138, 1.799, 18.112], [3.097, 0.858, 24.837], [1.172, 6.508, 18.847], [0.246, 9.611, 22.826], [5.538, 7.86, 24.782], [7.991, 7.986, 19.326], [7.654, 4.311, 18.963], [3.096, 4.363, 24.846], [4.245, 6.11, 24.415], [0.245, 6.153, 20.684], [5.496, 9.606, 22.823], [6.683, 0.798, 21.232], [8.962, 2.722, 19.57], [4.194, 4.36, 20.566], [0.253, 6.105, 22.832], [6.698, 9.647, 19.17], [0.287, 0.855, 24.785], [8.02, 9.607, 23.029], [8.882, 1.376, 16.502], [1.418, 0.63, 10.415], [1.777, 8.715, 13.689], [10.086, 3.034, 10.402], [4.962, 9.588, 16.316], [6.718, 4.638, 14.928], [8.335, 7.717, 11.28], [8.946, 7.375, 17.615], [3.946, 9.533, 19.091], [6.496, 2.32, 19.152], [3.345, 4.736, 17.657], [6.486, 1.595, 16.603], [5.871, 0.35, 12.786]]}, "structure_after_r2SCAN": {"cell_angstrom": [10.5, 10.5, 30.0], "elements": "Si O Si O O Si Si O Si O O O O Si O Si O O O O Si O Si O O Si Si Si O O O O Si O O Si O O O Si O O O Si O Si O O O O O O O Si Si O O O O O O O Si Si Si O Si O O Si O O Hf Hf Hf Hf Hf O O O Hf Hf O Hf Hf O O O O O O Hf O O O O O O Hf Hf O Hf O O O O O O Hf O O O Hf O Hf O Hf Hf O O O O O Hf O Hf O O O O O Hf Hf O Hf Hf O O O O O O O O Pb Cs Cs O Cs Cs Cs O O O Pb O Cs", "tags": "1111001010010000000001011110000101010010101000101011001100011111111100112221222221112211211212121111121211121212221211212212121212211221211121221111111111111", "positions_angstrom": [[7.52, 4.925, 8.89], [7.94, 3.0, 11.973], [2.461, 4.706, 14.598], [3.781, 5.231, 15.363], [0.617, 8.298, 5.645], [5.634, 7.336, 8.326], [6.723, 4.056, 11.555], [6.863, 6.361, 8.776], [9.002, 2.101, 11.178], [8.092, 10.269, 7.722], [0.619, 5.64, 5.781], [5.058, 7.893, 9.713], [3.835, 1.949, 5.155], [0.667, 4.243, 6.611], [4.625, 6.351, 7.5], [8.202, 0.136, 6.127], [4.425, 3.103, 7.397], [7.179, 9.641, 5.315], [0.771, 4.534, 8.21], [8.822, 2.155, 8.356], [4.677, 1.736, 8.235], [6.727, 4.01, 9.926], [8.435, 2.931, 6.989], [2.681, 8.729, 9.18], [6.879, 5.436, 12.242], [2.317, 5.406, 11.434], [3.982, 2.828, 11.149], [1.352, 7.004, 6.241], [7.817, 1.752, 6.004], [5.42, 7.312, 5.154], [9.778, 3.491, 6.289], [0.138, 8.445, 9.953], [3.579, 0.453, 5.798], [6.268, 3.318, 17.361], [2.006, 3.444, 6.178], [3.601, 8.212, 10.438], [9.753, 10.49, 5.647], [1.272, 7.04, 7.875], [3.728, 9.241, 11.611], [5.799, 8.831, 5.72], [3.222, 1.92, 12.232], [2.869, 7.014, 5.693], [5.388, 3.152, 11.869], [7.788, 0.97, 8.77], [6.238, 1.427, 8.559], [0.658, 9.84, 6.143], [9.045, 5.197, 9.376], [2.009, 0.063, 5.588], [0.822, 5.275, 10.781], [0.725, 9.852, 7.752], [8.182, 0.9, 10.336], [9.785, 1.163, 12.203], [3.978, 0.544, 7.376], [3.627, 3.347, 6.001], [10.251, 0.97, 13.75], [3.161, 4.167, 10.817], [5.976, 8.555, 7.313], [4.214, 4.76, 5.402], [7.401, 4.099, 7.512], [9.699, 2.153, 14.701], [9.67, -0.4, 14.405], [4.075, 1.971, 9.746], [2.822, 1.618, 13.824], [10.476, 4.484, 9.656], [6.197, 1.688, 17.376], [2.245, 5.322, 13.064], [1.116, 8.461, 8.743], [3.849, 0.682, 14.551], [4.566, 9.791, 5.237], [4.319, 6.324, 5.897], [1.368, 0.871, 13.646], [2.979, 6.786, 10.989], [7.614, 3.594, 22.994], [10.202, 1.841, 24.092], [4.952, 8.843, 24.085], [10.669, 5.184, 17.24], [10.204, 8.841, 24.09], [9.055, 0.094, 24.518], [6.205, 5.342, 22.509], [3.484, 5.343, 22.705], [2.368, 3.594, 22.996], [5.937, 5.362, 20.275], [1.158, 5.134, 15.507], [0.922, 1.756, 20.319], [10.201, 5.34, 24.092], [6.246, 3.597, 24.468], [10.139, 7.078, 20.448], [1.745, 3.58, 20.824], [0.995, 7.096, 24.458], [2.145, 8.862, 18.836], [4.821, 7.105, 20.688], [2.368, 7.094, 22.988], [2.01, 1.459, 18.713], [9.054, 3.594, 24.52], [7.349, 7.163, 20.819], [0.995, 3.589, 24.466], [9.304, 3.734, 17.031], [2.2, 0.062, 20.844], [3.434, 7.172, 19.197], [3.382, 0.044, 19.067], [9.856, 9.019, 18.865], [7.617, 7.089, 22.99], [2.518, 3.08, 14.489], [3.481, 1.846, 22.708], [4.853, 0.221, 20.476], [9.984, 4.668, 19.288], [7.442, 5.459, 18.896], [0.957, 1.836, 22.51], [5.934, 1.964, 20.499], [8.736, 5.34, 22.698], [4.685, 5.728, 18.584], [6.202, 1.852, 22.509], [7.618, 0.094, 22.99], [3.481, 8.844, 22.697], [0.765, 8.849, 20.347], [6.244, 0.095, 24.457], [8.732, 0.107, 19.43], [5.99, 8.846, 20.362], [9.055, 7.087, 24.518], [7.418, 3.515, 20.763], [8.73, 1.846, 22.704], [3.805, 7.098, 24.515], [10.186, 0.056, 20.796], [4.952, 1.845, 24.095], [2.169, 7.094, 20.842], [2.366, 0.094, 22.991], [4.769, 1.108, 17.875], [3.804, 0.092, 24.516], [1.807, 5.78, 18.544], [0.954, 8.845, 22.504], [6.245, 7.094, 24.461], [8.64, 7.25, 19.087], [8.309, 3.575, 18.725], [3.804, 3.597, 24.525], [4.953, 5.344, 24.094], [0.932, 5.405, 20.391], [6.204, 8.84, 22.502], [7.377, 0.068, 20.905], [9.635, 2.005, 19.34], [4.887, 3.574, 20.285], [0.96, 5.339, 22.511], [7.376, 8.904, 18.869], [0.995, 0.089, 24.464], [8.728, 8.841, 22.708], [9.22, 0.773, 16.3], [1.477, 0.646, 10.319], [1.873, 8.432, 13.755], [10.098, 3.028, 10.371], [5.37, 8.94, 15.896], [7.488, 4.411, 14.85], [8.387, 7.765, 11.313], [9.477, 6.674, 17.323], [4.627, 8.783, 18.759], [7.181, 1.562, 18.775], [3.925, 4.001, 17.34], [6.934, 0.935, 16.176], [5.939, 0.226, 12.618]]}, "run_times": ["melt and quench of 2 cells with the learned potential PET-MAD, 64 runs (157 atoms): 2,016 to 4,639 s each on 4 vCPUs (AMD EPYC, Intel Xeon).", "r²SCAN relaxation, 127 runs (157 atoms): 111 to 1,214 s each on 16 vCPUs (AMD EPYC, Intel Xeon).", "HSE06 single point, 4 runs (157 atoms): 427 to 659 s each on 16 vCPUs (AMD EPYC)."]}